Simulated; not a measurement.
{"material": "amorphous SiO₂/largely crystalline HfO₂ with an oxide layer of 50% Ba and 50% Y", "family": "dipole layers between amorphous silica and largely crystalline hafnia", "design": {"dopant": "Y", "codopant": "Ba", "share": 50}, "added_cations_1e14_per_cm2": {"Ba": 3.63, "Y": 3.63}, "method": "Learned potentials made this structure. NEP89 quenched the two films, and PET-MAD relaxed them, and then, with every mass set to 25 u, melted the middle of the stack at 5000 K, held it at 3200 K for 4.5 ps, cooled it to 1400 K in 9 ps and then to 100 K, and relaxed it. r²SCAN at 500 eV (PAW, Γ point, dipole correction) then relaxed it for up to 12 steps, towards 0.12 eV/Å. Atoms tagged 0 stayed where the potentials put them, and those tagged 2 moved as one body. The undoped stacks' and crystalline oxides' values were calculated beforehand in the DFT code, with the same PAW files. A threshold shift is the vacuum step of a blank, which is the same stack with a layer of HfO₂, less this stack's.", "check_against_measurements": "This method missed its check: for six elements, differences between mean shifts were 0.32 V off, where 0.25 was allowed and predicting no change gives 0.44. That supports a large change's direction, and not its size. The other quantities are unchecked. No measured shift was compared for Ba. Measured with Y alone, in other stacks: −0.14 V for 0.1 nm of its oxide, and −0.22 V for 0.7 nm (Zheng et al., IEEE Transactions on Electron Devices, 2022).", "limits": "There is no silicon channel, gate metal or fixed charge, and the layer was put at the interface by hand. The potentials have no explicit long-range electrostatics. PET-MAD's energies favour large dipoles more than r²SCAN's do, so it probably exaggerates differences between layers. The slab's free faces can set its gap. The melt's height is fixed by an assumed volume for each oxide, which the added thickness mostly repeats.", "note": "This is one small glass. Its step scatters from glass to glass by 0.6 to 1.2 V, depending on the layer, so only the mean of many is a prediction. A state's shares are as the DFT code divides it among the atoms, and another division would give other shares.", "zero_of_the_shifts": "The blank only adds HfO₂ to HfO₂, which should shift nothing, yet its vacuum step lies 0.26 ± 0.05 V from that of the stack with no layer, for an unknown cause. So the zero of these shifts is unsure by about that much, and those from the blank were mostly more negative than the measured ones.", "threshold_shift_of_all_cells_V": {"mean": -1.091, "standard_error": 0.063, "cells": 128, "mean_from_the_stack_with_no_layer": -0.827}, "r2SCAN": {"vacuum_step_hafnia_less_silica_eV": 0.839, "slab_gap_eV": 3.313, "highest_filled_state_shares": {"O": 0.96, "Si": 0.0, "Hf": 0.04, "Ba": 0.0, "Y": 0.0}, "lowest_empty_state_shares": {"O": 0.7, "Si": 0.23, "Hf": 0.0, "Ba": 0.03, "Y": 0.03}, "threshold_shift_V": -1.755, "largest_force_left_eV_per_angstrom": 0.065, "dopants": {"Ba": {"effective_coordination_number": 5.57, "oxygen_bond_angstrom": 2.712, "share_of_its_oxygens_on_Si": 0.43, "share_of_its_oxygens_on_Hf": 0.71}, "Y": {"effective_coordination_number": 4.82, "oxygen_bond_angstrom": 2.238, "share_of_its_oxygens_on_Si": 0.31, "share_of_its_oxygens_on_Hf": 0.75}}, "Si_O_Si_bridges": 42, "oxygens_on_one_Si": 12, "O_O_bonds": 0}, "structure_from_the_learned_potentials": {"cell_angstrom": [10.5, 10.5, 30.0], "elements": "O O O O O O O O O O Si O O Si O Si O Si Si Si O O Si O Si Si O O O O O O O O O Si Si Si Si O O O O Si Si Si Si O O O O O O Si O Si Si Si O Si Si O O O Si O O O O O O O O O Hf O O Hf O O O O Hf Hf O Hf Hf O O O O O O O Hf Hf Hf O O O Hf O O O O Hf O O O O O Hf Hf O O O O Hf O O O Hf Hf O O Hf Hf O O O Hf O Hf O O Hf Hf O Hf O Hf O O O O Ba O Ba Ba O Y O O Ba O O O Y Y Y O O", "tags": "111111010110011001101100110001111110100000001100101011010100010101000000212212122222111121121111122112211112221212222211212122112222211111212211111111111111111111", "positions_angstrom": [[8.58, 5.815, 14.412], [6.041, 9.736, 17.411], [9.233, 9.751, 10.93], [1.049, 0.499, 10.392], [9.722, 4.853, 11.226], [0.233, 4.52, 13.639], [4.453, 9.65, 6.98], [2.691, 0.746, 13.788], [8.537, 1.467, 6.531], [8.529, 7.171, 10.85], [3.889, 0.92, 12.659], [7.376, 3.233, 5.218], [0.946, 4.693, 7.22], [3.242, 5.88, 12.062], [6.084, 0.069, 10.76], [6.876, 3.673, 9.142], [5.668, 2.308, 6.743], [5.812, 9.314, 11.72], [1.71, 1.981, 10.548], [7.638, 4.477, 6.259], [7.444, 4.773, 10.199], [6.951, 2.151, 9.691], [7.037, 1.801, 6.003], [3.736, 7.984, 9.039], [2.47, 0.037, 15.257], [10.258, 10.238, 9.77], [4.227, 7.091, 6.632], [0.634, 2.072, 6.811], [2.06, 8.692, 7.113], [2.124, 8.973, 15.163], [1.735, 5.347, 11.706], [5.585, 7.961, 10.877], [9.66, 8.183, 13.105], [0.888, 2.84, 11.67], [3.864, 0.282, 16.118], [10.15, 5.696, 7.244], [9.388, 4.454, 14.743], [1.544, 3.213, 7.549], [5.978, 0.838, 9.39], [6.539, 0.26, 5.626], [0.088, 8.867, 8.946], [5.784, 6.479, 8.608], [7.687, 3.846, 7.757], [4.573, 2.698, 7.869], [4.431, 9.959, 17.41], [4.811, 7.057, 9.79], [0.469, 8.68, 7.364], [9.09, 5.178, 6.118], [7.237, 8.945, 12.502], [5.279, 3.87, 8.784], [4.511, 9.855, 12.522], [10.352, 9.984, 6.588], [4.094, 4.936, 13.043], [8.718, 8.489, 11.833], [9.738, 0.863, 8.718], [0.508, 4.361, 12.04], [5.798, 6.813, 7.001], [8.826, 5.711, 10.202], [4.536, 1.378, 8.825], [9.944, 0.983, 7.118], [3.575, 8.362, 7.45], [3.92, 8.388, 17.214], [6.461, 5.6, 6.172], [3.007, 7.22, 12.941], [6.073, 9.755, 6.843], [4.028, 5.938, 10.631], [9.519, 5.755, 8.737], [6.605, 8.215, 6.691], [3.15, 3.108, 7.208], [6.627, 10.364, 8.258], [1.504, 2.949, 9.137], [10.481, 7.232, 6.846], [4.626, 1.412, 22.964], [7.792, 7.792, 19.603], [1.124, 8.133, 24.354], [1.121, 9.387, 22.771], [8.965, 10.048, 18.827], [6.372, 5.549, 23.254], [4.927, 4.443, 15.597], [1.126, 6.662, 22.966], [6.372, 4.174, 24.724], [8.12, 9.389, 22.771], [9.873, 5.55, 23.254], [4.625, 2.882, 24.356], [2.288, 6.421, 18.618], [1.168, 6.551, 20.285], [10.439, 0.478, 17.453], [10.013, 5.621, 21.207], [8.123, 6.665, 22.964], [2.425, 6.259, 15.566], [1.078, 0.925, 19.103], [1.126, 4.136, 22.774], [6.405, 10.398, 20.968], [8.233, 4.326, 19.197], [1.999, 7.582, 17.077], [1.082, 9.877, 20.425], [9.931, 4.104, 18.11], [2.875, 1.734, 24.782], [2.873, 4.175, 24.732], [0.954, 9.06, 18.123], [8.331, 5.946, 20.284], [9.868, 1.735, 24.781], [2.875, 6.986, 24.782], [6.398, 5.572, 21.03], [9.479, 2.189, 17.543], [6.085, 7.668, 17.647], [0.073, 7.447, 16.189], [6.373, 9.426, 24.729], [8.124, 1.417, 22.956], [4.623, 6.664, 22.962], [4.435, 3.889, 19.656], [9.871, 0.299, 23.255], [4.581, 5.862, 20.126], [6.372, 6.983, 24.781], [9.873, 6.985, 24.78], [4.629, 9.388, 22.769], [4.62, 4.137, 22.773], [2.873, 0.3, 23.254], [2.514, 8.382, 20.531], [6.23, 2.556, 17.824], [1.122, 1.412, 22.971], [4.3, 9.465, 20.584], [4.625, 8.133, 24.354], [9.814, 0.182, 21.198], [2.874, 9.426, 24.723], [8.123, 2.883, 24.35], [4.891, 3.881, 17.524], [9.997, 6.228, 18.75], [8.123, 4.141, 22.768], [6.378, 1.732, 24.779], [8.122, 8.134, 24.355], [9.872, 4.177, 24.725], [6.376, 0.297, 23.253], [2.831, 0.399, 21.132], [2.84, 5.701, 21.129], [9.521, 8.141, 18.069], [8.243, 9.535, 20.614], [7.967, 7.234, 17.163], [1.123, 2.885, 24.358], [5.298, 5.849, 18.134], [2.874, 5.547, 23.259], [9.868, 9.426, 24.726], [5.1, 7.865, 19.7], [0.947, 3.941, 19.281], [10.236, 4.46, 16.135], [6.666, 2.659, 20.413], [1.294, 0.885, 15.972], [7.345, 1.299, 16.075], [2.364, 3.376, 15.12], [4.028, 0.056, 18.858], [8.29, 7.835, 15.112], [3.137, 1.596, 11.299], [9.19, 9.696, 16.349], [6.46, 3.814, 12.987], [3.135, 2.983, 17.471], [5.027, 1.868, 13.208], [10.302, 8.215, 20.34], [4.411, 6.388, 14.789], [1.059, 7.366, 14.125], [2.527, 2.537, 19.496], [8.467, 3.173, 14.484], [6.057, 7.562, 15.558]]}, "structure_after_r2SCAN": {"cell_angstrom": [10.5, 10.5, 30.0], "elements": "O O O O O O O O O O Si O O Si O Si O Si Si Si O O Si O Si Si O O O O O O O O O Si Si Si Si O O O O Si Si Si Si O O O O O O Si O Si Si Si O Si Si O O O Si O O O O O O O O O Hf O O Hf O O O O Hf Hf O Hf Hf O O O O O O O Hf Hf Hf O O O Hf O O O O Hf O O O O O Hf Hf O O O O Hf O O O Hf Hf O O Hf Hf O O O Hf O Hf O O Hf Hf O Hf O Hf O O O O Ba O Ba Ba O Y O O Ba O O O Y Y Y O O", "tags": "111111010110011001101100110001111110100000001100101011010100010101000000212212122222111121121111122112211112221212222211212122112222211111212211111111111111111111", "positions_angstrom": [[8.469, 5.769, 14.219], [5.928, 9.705, 17.178], [9.177, 9.779, 10.885], [1.059, 0.469, 10.372], [9.65, 4.835, 11.17], [0.241, 4.648, 13.493], [4.453, 9.65, 6.98], [2.603, 0.752, 13.622], [8.537, 1.467, 6.531], [8.465, 7.203, 10.752], [3.862, 0.907, 12.584], [7.376, 3.233, 5.218], [0.946, 4.693, 7.22], [3.147, 5.766, 11.908], [6.057, 0.019, 10.724], [6.876, 3.673, 9.142], [5.668, 2.308, 6.743], [5.757, 9.284, 11.699], [1.686, 1.967, 10.538], [7.638, 4.477, 6.259], [7.395, 4.808, 10.168], [6.954, 2.147, 9.681], [7.037, 1.801, 6.003], [3.736, 7.984, 9.039], [2.348, -0.005, 15.062], [10.25, 10.238, 9.768], [4.227, 7.091, 6.632], [0.634, 2.072, 6.811], [2.06, 8.692, 7.113], [2.019, 8.932, 14.942], [1.705, 5.203, 11.393], [5.548, 7.897, 10.904], [9.607, 8.152, 12.99], [0.783, 2.773, 11.637], [3.748, 0.237, 15.905], [10.15, 5.696, 7.244], [9.342, 4.452, 14.547], [1.544, 3.213, 7.549], [5.978, 0.838, 9.39], [6.539, 0.26, 5.626], [0.088, 8.867, 8.946], [5.784, 6.479, 8.608], [7.687, 3.846, 7.757], [4.573, 2.698, 7.869], [4.321, 9.923, 17.193], [4.793, 7.028, 9.782], [0.469, 8.68, 7.364], [9.09, 5.178, 6.118], [7.195, 8.94, 12.464], [5.279, 3.87, 8.784], [4.434, 9.819, 12.449], [10.352, 9.984, 6.588], [3.939, 4.822, 12.926], [8.659, 8.5, 11.757], [9.738, 0.863, 8.718], [0.468, 4.331, 11.915], [5.798, 6.813, 7.001], [8.777, 5.725, 10.175], [4.536, 1.378, 8.825], [9.944, 0.983, 7.118], [3.575, 8.362, 7.45], [3.804, 8.357, 17.013], [6.461, 5.6, 6.172], [2.865, 7.109, 12.752], [6.073, 9.755, 6.843], [4.027, 5.852, 10.531], [9.519, 5.755, 8.737], [6.605, 8.215, 6.691], [3.15, 3.108, 7.208], [6.627, 10.364, 8.258], [1.504, 2.949, 9.137], [10.481, 7.232, 6.846], [4.504, 1.451, 22.723], [7.66, 7.792, 19.377], [1.002, 8.172, 24.113], [0.999, 9.426, 22.53], [8.844, 10.044, 18.592], [6.25, 5.588, 23.012], [4.898, 4.406, 15.39], [1.004, 6.701, 22.725], [6.25, 4.213, 24.483], [7.998, 9.428, 22.53], [9.751, 5.59, 23.013], [4.503, 2.921, 24.114], [2.168, 6.404, 18.431], [1.051, 6.577, 20.099], [10.306, 0.46, 17.247], [9.903, 5.631, 20.976], [8.001, 6.704, 22.722], [2.329, 6.205, 15.427], [0.953, 0.893, 18.871], [1.004, 4.175, 22.533], [6.272, 10.416, 20.724], [8.131, 4.3, 19.022], [1.888, 7.56, 16.903], [0.948, 9.882, 20.231], [9.813, 4.084, 17.914], [2.753, 1.773, 24.54], [2.751, 4.214, 24.491], [0.821, 9.032, 17.899], [8.213, 5.94, 20.07], [9.746, 1.775, 24.54], [2.753, 7.025, 24.54], [6.273, 5.583, 20.792], [9.36, 2.173, 17.3], [5.99, 7.646, 17.479], [-0.043, 7.404, 15.988], [6.251, 9.465, 24.488], [8.002, 1.456, 22.714], [4.501, 6.703, 22.721], [4.335, 3.872, 19.425], [9.749, 0.338, 23.013], [4.452, 5.848, 19.902], [6.25, 7.022, 24.54], [9.751, 7.024, 24.539], [4.507, 9.428, 22.528], [4.498, 4.176, 22.532], [2.751, 0.339, 23.013], [2.385, 8.394, 20.329], [6.176, 2.536, 17.61], [1.0, 1.451, 22.73], [4.181, 9.472, 20.364], [4.503, 8.172, 24.112], [9.676, 0.209, 20.956], [2.752, 9.466, 24.482], [8.001, 2.922, 24.109], [4.828, 3.842, 17.329], [9.878, 6.209, 18.546], [8.001, 4.18, 22.527], [6.256, 1.772, 24.537], [8.0, 8.173, 24.114], [9.75, 4.216, 24.484], [6.254, 0.336, 23.012], [2.721, 0.425, 20.884], [2.722, 5.709, 20.901], [9.397, 8.123, 17.867], [8.113, 9.552, 20.381], [7.853, 7.178, 16.966], [1.001, 2.924, 24.117], [5.172, 5.838, 17.901], [2.752, 5.586, 23.017], [9.746, 9.466, 24.485], [4.97, 7.857, 19.492], [0.842, 3.845, 19.02], [10.157, 4.452, 15.944], [6.56, 2.676, 20.258], [1.17, 0.844, 15.763], [7.238, 1.235, 15.84], [2.252, 3.345, 14.979], [3.911, 0.043, 18.624], [8.175, 7.816, 14.943], [3.137, 1.63, 11.23], [9.052, 9.656, 16.127], [6.374, 3.838, 13.002], [3.098, 2.908, 17.247], [5.053, 1.782, 13.127], [10.158, 8.228, 20.12], [4.293, 6.357, 14.642], [0.938, 7.268, 13.996], [2.448, 2.463, 19.262], [8.52, 3.122, 14.218], [5.954, 7.524, 15.355]]}, "run_times": ["melt and quench of 2 cells with the learned potential PET-MAD, 64 runs (162 atoms): 2,029 to 4,530 s each on 4 vCPUs (AMD EPYC, Intel Xeon).", "r²SCAN relaxation, 128 runs (162 atoms): 105 to 1,453 s each on 16 vCPUs (AMD EPYC, Intel Xeon).", "HSE06 single point, 4 runs (162 atoms): 361 to 460 s each on 16 vCPUs (AMD EPYC)."]}